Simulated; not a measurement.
{"formula": "Zn3(BO3)(PO4)", "space_group": "Cm", "property": "piezoelectric response", "method": {"name": "r²SCAN, from the Berry phases and stresses of strained cells, the Born charges and the vibrations at Γ, at 0 K", "program": "dft", "known_error": "In our tests of r²SCAN on three crystals like wurtzite, d₃₃ was 2 to 20% from the measured one, and a soft crystal's coefficients, or those whose electrons' and atoms' parts largely cancel, can be much further off."}, "notes": ["The coefficients are the independent ones of one domain, in Voigt's notation, with x along a and y in the plane of a and b. e is for a held strain, and d for a free crystal.", "The remaining notes are on the crystal's structure and ground state.", "The gap in r²SCAN is typically 20 to 30% too narrow, by our tests."], "values": {"largest_longitudinal_e_C_per_m2": 1.08, "largest_longitudinal_d_pC_per_N": 11.7, "largest_shear_d_pC_per_N": 19.4, "size_of_hydrostatic_d_pC_per_N": 2.4, "largest_longitudinal_g_mV_m_per_N": 115, "largest_thickness_coupling_k2_percent": 7.3, "largest_shear_thickness_coupling_k2_percent": 15.0, "largest_clamped_film_e31f_C_per_m2": 1.15, "largest_harvesting_figure_GPa": 15.1, "e_C_per_m2": {"e11": 0.25, "e12": 0.15, "e13": 0.03, "e15": -0.78, "e24": 0.31, "e26": 0.09, "e31": -0.63, "e32": -0.2, "e33": 0.15, "e35": 0.21}, "d_pC_per_N": {"d11": 3.6, "d12": 1.9, "d13": -4.1, "d15": -19.0, "d24": 11.0, "d26": -1.3, "d31": -5.6, "d32": -1.2, "d33": 4.9, "d35": 7.5}, "elastic_constants_GPa": {"C11": 192, "C12": 60.1, "C13": 87.9, "C22": 169, "C23": 57.8, "C33": 166, "C44": 29.7, "C55": 47.1, "C66": 24.8, "C15": 10.4, "C25": 8.1, "C35": -14.6, "C46": 11.0}}, "structure": {"cell": {"a": 9.727, "b": 12.738, "c": 4.891, "beta": 119.86}, "sites": [["Zn", "4b", 0, 0.1089, 0], ["Zn", "4b", 0.02, 0.363, 0.9976], ["Zn", "4b", 0.1911, 0.2493, 0.6926], ["B", "4b", 0.3603, 0.287, 0.3623], ["P", "2a", 0.1953, 0, 0.6937], ["P", "2a", 0.6498, 0, 0.6013], ["O", "2a", 0.0482, 0, 0.3604], ["O", "2a", 0.1471, 0, 0.95], ["O", "2a", 0.5678, 0, 0.2373], ["O", "2a", 0.8303, 0, 0.7387], ["O", "4b", 0.0996, 0.4003, 0.7034], ["O", "4b", 0.2087, 0.2825, 0.3156], ["O", "4b", 0.2918, 0.1005, 0.7286], ["O", "4b", 0.3864, 0.2798, 0.1091], ["O", "4b", 0.4886, 0.294, 0.6638]], "relaxed_in": "r²SCAN", "starting_structure": "a measured one from the Crystallography Open Database"}, "ground_state": {"method": "r²SCAN", "program": "dft", "energy_above_hull_meV_per_atom": 5, "magnetic_order": "none"}, "notes_on_the_results": {"notes": ["The longitudinal e is largest in size along (x, y, z) = (−0.83, 0.00, 0.56), at −1.08 C/m². Of that, +0.16 comes from the electrons with the atoms held, and −1.24 from the atoms' shifts.", "A plate's most nearly longitudinal thickness vibration has a coupling k² of up to 7.3%, with the plate's normal along (x, y, z) = (−0.84, 0.00, 0.54). Along it, the static permittivity with the cell held is 9.2, and the stiffness against stretching is 180 GPa. A shear thickness vibration's k² is up to 15.0%, with the normal along (x, y, z) = (1.00, 0.00, 0.07). Its motion is along (x, y, z) = (−0.12, 0.00, 0.99), with an e of 0.78 C/m² in size and a stiffness at zero field of 43.2 GPa. The static permittivity along that normal is 8.9.", "In a film that its substrate holds in the plane, the transverse coefficient e₃₁,f, which is the charge on its faces for a stretch in the plane, is up to 1.15 C/m² in size, with the film's normal along (x, y, z) = (−0.81, 0.00, 0.58). With that normal, e₃₁,f is +1.15 C/m² for a stretch along (x, y, z) = (0.58, 0.00, 0.81), against +0.07 for one across that. Of the +1.15, −0.11 comes from the electrons with the atoms held, and +1.26 from the atoms' shifts, to which the vibration at 65 cm⁻¹ (53% O and 38% Zn, by kinetic energy) gives +0.79. The harvesting figure e₃₁,f²/ε is up to 15.1 GPa, with the normal along (x, y, z) = (−0.81, 0.00, 0.58), where the film's relative permittivity is 10.0.", "In size, the largest longitudinal d is 11.7 pC/N, along (x, y, z) = (−0.86, 0.00, 0.50). The largest voltage coefficient g of a plate with electrodes on its faces, which is d over the free crystal's permittivity, both along its normal, is 115 mV m/N, along (x, y, z) = (−0.86, 0.00, 0.50). The largest shear coefficient of any cut is 19.4 pC/N in size, with the field along (x, y, z) = (−0.45, 0.00, 0.89), and the shear in a plane that contains the field. The hydrostatic coefficient, which is the polarisation that an equal pressure on all sides gives, is 2.4 pC/N in size."]}, "run_times": {"this_property": ["r²SCAN DFPT Γ-point phonons, permittivity and Born charges with their ground state (24 atoms, 45 k-points, further k-points of its own for the field's response): 99 s on 16 vCPUs (AMD EPYC).", "r²SCAN single point with Berry-phase polarisation, 9 runs (24 atoms, 45 k-points): 55 s to 1.7 min each on 4 vCPUs (AMD EPYC), summing to 12 min.", "Together these used 74 vCPU-minutes."]}}